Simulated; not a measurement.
{"formula": "FeCo4", "space_group": "I4/mmm", "property": "magnetic ground state among collinear orders", "method": {"name": "r²SCAN", "program": "dft", "known_error": "On metals of V to Ni other than oxides and halides in our tests, it told rightly whether a magnet has a net moment or is an antiferromagnet in 82 of 96, made strong magnets' net moments 14% too large on average, and gave moments to 13 of 22 that have no magnetic order. Its competing phases and elements may have used any of our builds. Put on one zero, their energies agreed within 0.13 meV per atom in nine of ten, but about one magnetic run in fifty ended in another state."}, "notes": ["The moments are spins alone, and a site's is that within a sphere whose radius is about 0.4 of its atom's shortest bond.", "A label such as Co1 counts that element's sites, in the structure's order.", "Moments that are too large can reverse the polarisation's sign, as they do in iron.", "r²SCAN puts the magnetic metals Cr, Fe and Co too low in energy beside many of their compounds, so one that has been made can seem unstable, most of all where that element is among its competing phases.", "In our tests r²SCAN made most magnetic metals' net moments too large, a few by over half. A weak moment can be several times too large, and even a large one may not be real."], "caution": "Some of these results are doubtful; see the notes after them.", "values": {"magnetic_order": "ferromagnetic", "kind_of_order_is_decided_in_this_method": true, "net_moment_μB_per_formula_unit": 10.53, "magnetisation_T": 2.2, "site_moments_μB": {"Fe": 3.01, "Co1": 2.08, "Co2": 1.97}, "spin_polarisation_at_fermi_level_percent": -67, "list_of_orders": [{"order": "parallel spins", "energy_meV_per_magnetic_atom": 0}, {"order": "spins opposed in all of the Co1–Co1 pairs at 2.41 Å, none of the Co2–Fe pairs at 2.44 Å, none of the Co1–Co2 pairs at 2.45 Å and all at 2.79 Å", "energy_meV_per_magnetic_atom": 162}, {"order": "spins opposed in 1/4 of the Co1–Co1 pairs at 2.41 Å, 1/4 of the Co2–Fe pairs at 2.44 Å, 1/4 of the Co1–Co2 pairs at 2.45 Å and none at 2.79 Å", "energy_meV_per_magnetic_atom": 216}, {"order": "Co opposed to Fe (spins opposed in none of the Co1–Co1 pairs at 2.41 Å, all of the Co2–Fe pairs at 2.44 Å, none of the Co1–Co2 pairs at 2.45 Å and none at 2.79 Å)", "energy_meV_per_magnetic_atom": 339}]}, "measured": ["Measured on Fe0.2Co0.8 (alloy): saturation moment per atom 1.95 μB."], "structure": {"cell": {"a": 2.811, "c": 14.125}, "sites": [["Fe", "2a", 0, 0, 0], ["Co", "4e", 0, 0, 0.202], ["Co", "4e", 0, 0, 0.3995]], "relaxed_in": "r²SCAN", "starting_structure": "a calculated one from the Alexandria database"}, "ground_state": {"method": "r²SCAN", "program": "dft", "energy_above_hull_meV_per_atom": 4}, "notes_on_the_results": {"notes": ["By their coarse meshes of k-points, the list's energies can be several meV off.", "The polarisation is averaged over about 0.1 eV, and is negative since it favours the minority spin.", "This is the lowest state found from 18 collinear starts. The list's distances and energies, per Fe or Co atom, are from rougher runs with fewer k-points, on the structure relaxed from parallel spins. With the two compared states relaxed and with the full k-points, the best other state lies 142 meV per Fe or Co atom higher. The list leaves out further states, from +250 up."]}}